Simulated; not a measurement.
{"formula": "Ca7Mg3", "space_group": "C2/m", "property": "relaxed structure and formation energy", "method": {"name": "r²SCAN", "program": "dft", "known_error": "On alloys and other crystals with few anions or none in our tests, it missed measured formation enthalpies by 0.05 eV per atom and volumes by 1.5% on average. Its competing phases and elements may have used any of our builds. Put on one zero, their energies agreed within 0.13 meV per atom in nine of ten, but about one magnetic run in fifty ended in another state."}, "notes": ["A learned potential took the relaxation's first steps, and DFT finished it. No distortion of lower symmetry was looked for, except any that an order of spins or orbitals brings, so the crystal may be unstable against one.", "The hull is built from a list of measured and predicted phases of these elements, in the same method. Most of those were relaxed by a learned potential and then loosely by DFT, which in a few left the potential's cell as it was.", "The states at the Fermi level are averaged over about 0.1 eV.", "A label such as Ca1 counts that element's sites, in the structure's order.", "The formation energy is relative to fcc Ca and hcp Mg.", "Our list of phases has no other structure of this formula, so none was compared."], "structure": {"cell": {"a": 18.13, "b": 5.66, "c": 7.26, "beta": 104.49}, "sites": [["Ca", "2a", 0, 0, 0], ["Ca", "4i", 0.2037, 0, 0.6529], ["Ca", "4i", 0.375, 0, 0.1159], ["Ca", "4i", 0.4127, 0, 0.6436], ["Mg", "2c", 0, 0, 0.5], ["Mg", "4i", 0.1927, 0, 0.1708]], "relaxed_in": "r²SCAN", "before_relaxation": {"source": "a calculated one from the Alexandria database", "space_group": "C2/m", "cell": {"a": 18.278, "b": 5.561, "c": 7.244, "beta": 104.84}, "sites": [["Ca", "2a", 0, 0, 0], ["Ca", "4i", 0.2045, 0, 0.6468], ["Ca", "4i", 0.3768, 0, 0.123], ["Ca", "4i", 0.4124, 0, 0.6492], ["Mg", "2c", 0, 0, 0.5], ["Mg", "4i", 0.1931, 0, 0.1619]]}}, "values": {"formation_energy_eV_per_atom": -0.02, "energy_above_hull_meV_per_atom": 39, "cohesive_energy_eV_per_atom": 1.99, "band_gap_eV": 0.0, "states_at_fermi_level_per_eV_per_atom": 1.15, "unenhanced_sommerfeld_coefficient_mJ_per_K2_per_mol_of_atoms": 2.7, "density_g_per_cm3": 1.63, "volume_Å3_per_atom": 36.07, "magnetic_order": "none", "dimensions_of_bonding": 3, "is_polar": false, "nearest_neighbours_Å": {"Ca–Mg": 3.4}, "neighbours": {"Ca1": "4 Mg (2 at 3.40 and 2 at 3.63 Å) and 8 Ca (4 at 3.85 and 4 at 3.89 Å) [cuboctahedron]", "Ca2": "5 Mg (3 at 3.46, 1 at 3.58 and 1 at 3.82 Å) and 6 Ca at 3.75 to 3.97 Å", "Ca3": "3 Mg (1 at 3.43 and 2 at 3.55 Å) and 8 Ca at 3.66 to 3.97 Å", "Ca4": "4 Mg (2 at 3.52 and 2 at 3.84 Å) and 9 Ca at 3.66 to 4.20 Å", "Mg1": "8 Ca (4 at 3.52, 2 at 3.58 and 2 at 3.63 Å) [distorted cube]", "Mg2": "10 Ca at 3.40 to 3.84 Å"}, "lowest_mixture_of_other_formulas": [{"formula": "Ca", "share_of_atoms": 0.55}, {"formula": "CaMg2", "space_group": "P6_3/mmc", "share_of_atoms": 0.45, "formation_energy_eV_per_atom": -0.131, "structure_is_from": "the Materials Project"}], "energy_above_that_mixture_meV_per_atom": 39}, "measured": ["Measured on Ca70Mg30 (amorphous): density 1.45 g/cm³ (metallic glass).", "Measured on Ca70Mg30 (amorphous): density 1.6 g/cm³."], "notes_on_the_results": {"notes": ["No lower state came from starting with parallel or opposed spins. The first, coarse run had moments, which died in the relaxation."]}, "run_times": {"relaxation_and_ground_state": ["The learned potential PET-MAD, first guess at the structure, which DFT may not use (10 atoms): 15 s on 4 vCPUs (AMD EPYC).", "r²SCAN single point, 2 runs (10 atoms): 22 s (100 k-points, light settings) and 47 s (36 k-points, spin-polarised) on 4 vCPUs (Intel Xeon).", "r²SCAN single point, 8 runs (10 atoms, 100 k-points, spin-polarised, light settings): 13 to 24 s each on 16 vCPUs (Intel Xeon), summing to 2.3 min.", "r²SCAN relaxation, 2 runs (10 atoms): 20 s (280 k-points, 4 steps) and 57 s (135 k-points, spin-polarised, 6 steps) on 16 vCPUs (Intel Xeon).", "r²SCAN single point with band energies (10 atoms, 144 k-points, bands at 193 k-points): 16 s on 16 vCPUs (Intel Xeon).", "Together these used 67 vCPU-minutes."]}}